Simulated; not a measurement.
{"material": "amorphous Ta₆₅Al₂₇Zr₈ oxide", "nominal_atomic_percent": {"Al": 8.46, "O": 68.65, "Ta": 20.38, "Zr": 2.51}, "how_its_cells_were_made": "The learned potential PET-MAD-S 1.6 cooled 6 melts of about 100 atoms (starting temperature 4100 to 4300 K) at 91 to 95 K/ps, with its pressure corrected to DFT's, to 45% of their starting temperature, and then to 300 K in a few ps. VASP, in r²SCAN+rVV10 without spin, then relaxed each glass's atoms and volume at 0 K. Springs kept the hot anions from pairing. So fast a quench leaves more disorder than a real glass has, and the composition may really crystallise or unmix.", "cell": "Number 2 of 6. One cell's values scatter about the glass's.", "atoms_in_the_cell": {"Al": 9, "O": 70, "Ta": 21, "Zr": 2}, "structure": {"method": "A learned potential's quench, last relaxed in r²SCAN+rVV10 by our DFT code.", "cubic_cell_side_angstrom": 11.217, "positions_angstrom": {"Al": [[7.99, 6.27, 2.24], [6.38, 1.32, 3.29], [9.87, 9.18, 5.7], [4.93, 6.97, 1.46], [8.85, 2.9, 5.5], [5.47, 7.57, 3.92], [1.09, 7.36, 9.91], [0.08, 2.91, 11.11], [4.93, 10.23, 7.64]], "O": [[2.53, 3.17, 8.42], [6.4, 10.08, 8.68], [11.08, 10.11, 6.8], [10.99, 2.75, 9.39], [7.69, 7.63, 11.21], [1.03, 0.79, 7.82], [6.91, 5.67, 6.9], [9.18, 9.71, 1.62], [1.37, 2.25, 5.31], [7.67, 4.73, 1.35], [2.47, 1.38, 2.93], [10.93, 7.07, 11.02], [9.33, 2.76, 3.88], [6.07, 4.33, 10.34], [8.33, 9.5, 9.98], [6.73, 2.91, 2.57], [6.89, 7.57, 5.28], [1.21, 6.34, 2.72], [6.18, 7.43, 8.73], [4.68, 6.43, 5.11], [11.07, 8.96, 4.34], [6.64, 1.94, 10.97], [6.44, 7.09, 2.44], [10.19, 0.31, 4.79], [2.21, 8.23, 10.97], [3.9, 3.0, 6.09], [5.5, 10.25, 10.92], [4.86, 7.97, 0.03], [6.0, 0.09, 6.49], [1.93, 6.03, 9.21], [0.64, 4.52, 0.35], [9.49, 7.07, 1.71], [7.72, 1.36, 8.52], [3.85, 0.55, 7.45], [9.72, 2.73, 0.6], [4.48, 2.53, 1.14], [1.81, 10.95, 5.14], [5.74, 0.29, 2.06], [7.12, 2.62, 5.71], [0.29, 4.77, 7.67], [10.09, 4.62, 2.36], [5.48, 9.32, 3.93], [2.04, 10.8, 9.67], [1.2, 1.61, 0.27], [5.2, 8.81, 6.63], [2.12, 5.38, 5.94], [10.08, 2.14, 6.65], [3.07, 4.13, 3.59], [11.05, 0.28, 2.4], [9.16, 4.47, 6.26], [9.55, 7.48, 6.17], [3.31, 11.02, 0.7], [10.86, 9.6, 10.59], [3.96, 7.29, 2.85], [8.26, 5.72, 3.91], [8.67, 9.42, 4.29], [5.65, 2.88, 8.01], [4.92, 1.63, 4.35], [4.74, 5.26, 1.28], [8.53, 3.98, 8.91], [4.1, 5.83, 7.67], [2.43, 7.99, 4.99], [8.44, 1.11, 2.1], [4.09, 1.35, 9.98], [7.48, 0.32, 4.21], [3.99, 9.36, 8.92], [1.85, 9.75, 2.32], [8.48, 9.94, 6.8], [0.68, 8.4, 8.56], [9.96, 0.01, 8.9]], "Ta": [[8.35, 6.18, 5.68], [5.12, 0.81, 0.44], [5.82, 3.85, 0.96], [5.45, 6.88, 6.89], [9.48, 8.54, 0.23], [2.75, 1.32, 8.75], [9.23, 10.99, 3.14], [0.36, 0.74, 5.98], [6.45, 8.6, 10.1], [6.96, 3.0, 9.31], [5.51, 1.94, 6.31], [1.55, 0.41, 1.68], [3.5, 9.49, 10.68], [3.05, 2.53, 4.41], [8.77, 3.14, 2.13], [8.21, 10.78, 8.44], [2.34, 4.98, 7.75], [10.18, 3.58, 7.98], [0.36, 10.2, 8.83], [11.15, 5.84, 1.48], [1.6, 9.36, 4.14]], "Zr": [[2.75, 6.15, 4.16], [6.81, 9.79, 5.19]]}}, "density": {"method": "The volume that VASP's r²SCAN+rVV10 gave after the learned potential's quench.", "known_error": "It was 4% from the measured density (root mean square) in 45 oxide glasses and dense films.", "g_per_cm3": 6.29}, "thermal_conductivity": {"method": "Calculated by the harmonic theory of Allen and Feldman, in r²SCAN+rVV10 without spin, by our plane-wave PAW DFT code. That relaxed the cell's atoms again at its volume, to 0.003 eV/Å, and found its force constants by perturbation theory, at 500 eV and Γ. They were interpolated to 4×4×4 wavevectors, with the long-ranged forces of the Born charges. A mode's diffusivity sums its couplings to the others by the heat flux, and we gave that sum's delta function a Gaussian's standard deviation of 1.2 meV, which is four spacings of the lower half of the modes. The modes have Bose–Einstein statistics, and the structure is frozen at every temperature. Anharmonicity, the long free paths of sound waves, any electrons' heat and a film's interfaces are left out.", "known_error": "It usually reads low, and it failed its check on films. For about 55 bulk oxide glasses at room temperature, it gave a median 0.8 of the measured value, and 0.65 to 1.1 for eight in ten. About a quarter of those were measured as diffusivities, which we multiplied by our own heat capacities. For 19 oxide and nitride films the median was 0.8 too, but that range was 0.5 to 1.6, and it predicted the changes between one laboratory's films no better than assuming none. In–Zn and In–Ga–Zn oxides read 0.45 to 0.75, and no oxide of Hf or Zr could be checked. Other temperatures are nearly unchecked, and the cold values can be much lower still, as Si₃N₄'s was at 100 K.", "at_300_k_w_per_m_k": 0.663, "along_x_y_and_z_at_300_k_w_per_m_k": [0.664, 0.618, 0.707], "by_temperature_w_per_m_k": {"100 K": 0.345, "150 K": 0.465, "200 K": 0.551, "250 K": 0.615, "300 K": 0.663, "400 K": 0.728, "500 K": 0.766, "600 K": 0.791}}, "dielectric_response": {"method": "Perturbation theory in r²SCAN+rVV10 by our DFT code, on a shifted 2×2×2 mesh, with the ions' part from the harmonic modes at Γ. One soft mode can dominate that part in a cell.", "known_error": "These weren't themselves checked against measurements. In 356 oxide cells both constants were a median 2% above those of a method in VASP, whose static constant erred by about 25% against measured oxides. That one was 1.6 to 1.8 times too high for five of nine films with much La or Zr, and only 0.4 to 0.6 of the four highest measured constants, those of Nb₂O₅, SrTa₂O₆, LaLuO₃ and a bismuth borate.", "electronic_dielectric_constant": 3.71, "static_dielectric_constant": 13.4, "mean_born_charges_e": {"Al": 3.18, "O": -2.23, "Ta": 5.56, "Zr": 5.42}}, "run_times": ["r²SCAN+rVV10 relaxation, perturbation theory with a field and Allen–Feldman sums in our DFT code (102 atoms): 592 s on 16 vCPUs (AMD EPYC)."]}